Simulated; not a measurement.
{"formula": "MgCrSi4O10", "space_group": "P4/ncc", "property": "relaxed structure and formation energy", "method": {"name": "r²SCAN+U (U = 1 eV on Cr)", "program": "dft", "known_error": "On oxides and halides with a U in our tests, it missed measured formation enthalpies by 0.03 eV per atom and volumes by 1% on average. Its competing phases and elements may have used any of our builds. Put on one zero, their energies agreed within 0.13 meV per atom in nine of ten, but about one magnetic run in fifty ended in another state."}, "notes": ["A learned potential took the relaxation's first steps, and DFT finished it. No distortion of lower symmetry was looked for, except any that an order of spins or orbitals brings, so the crystal may be unstable against one.", "The hull is built from a list of measured and predicted phases of these elements, in the same method. Most of those were relaxed by a learned potential and then loosely by DFT, which in a few left the potential's cell as it was.", "The energies of the metals with a U, and of O₂, F₂ and Cl₂, each have a shift that is fitted to measured formation enthalpies.", "A label such as O1 counts that element's sites, in the structure's order.", "The formation energy is relative to hcp Mg, Cr's fitted energy, diamond Si and O₂'s fitted energy.", "In our tests on oxides, the gap in r²SCAN with a U missed measured ones by 0.5 eV on average, and was about as often too wide as too narrow.", "r²SCAN+U can choose the wrong magnetic order, or give one to a crystal that really has none."], "caution": "Some of these results are doubtful; see the notes after them.", "values": {"formation_energy_eV_per_atom": -2.935, "energy_above_hull_meV_per_atom": 55, "band_gap_eV": 3.57, "gap_is_direct": true, "least_direct_gap_eV": 3.57, "density_g_per_cm3": 3.0, "volume_Å3_per_atom": 12.05, "magnetic_order": "antiferromagnetic", "kind_of_order_is_decided_in_this_method": false, "net_moment_μB_per_formula_unit": 0.0, "dimensions_of_bonding": 3, "is_polar": false, "nearest_neighbours_Å": {"Si–O": 1.6, "Cr–O": 2.03, "Mg–O": 2.1}, "neighbours": {"Mg": "8 O (4 at 2.10 and 4 at 2.61 Å)", "Cr": "4 O at 2.03 Å [CrO₄ square]", "Si": "4 O (1 at 1.60, 1 at 1.61 and 2 at 1.62 Å) [SiO₄ tetrahedron, angles 103 to 115°]", "O1": "2 Si at 1.61 Å (174° apart)", "O2": "2 Si at 1.62 Å (150° apart) and 1 Mg at 2.61 Å", "O3": "1 Si at 1.60 Å, 1 Cr at 2.03 Å and 1 Mg at 2.10 Å"}, "shortest_distances_of_other_pairs_Å": {"Mg–Si": 2.98, "Si–Si": 3.13, "Cr–Si": 3.2, "Mg–Cr": 3.76}, "lowest_mixture_of_other_formulas": [{"formula": "SiO2", "space_group": "P3_221", "share_of_atoms": 0.625, "formation_energy_eV_per_atom": -3.12, "structure_is_from": "the Materials Project"}, {"formula": "MgSiO3", "space_group": "P2_1/c", "share_of_atoms": 0.208, "formation_energy_eV_per_atom": -3.158, "structure_is_from": "the Materials Project"}, {"formula": "MgCr2O4", "space_group": "Fd-3m", "share_of_atoms": 0.146, "formation_energy_eV_per_atom": -2.621, "structure_is_from": "the Materials Project"}, {"formula": "Cr", "share_of_atoms": 0.021}], "energy_above_that_mixture_meV_per_atom": 55}, "structure": {"origin_choice": 2, "cell": {"a": 7.235, "c": 14.729}, "sites": [["Mg", "4b", 0.75, 0.25, 0], ["Cr", "4c", 0.25, 0.25, 0.0693], ["Si", "16g", 0.0103, 0.5888, 0.1443], ["O", "8f", 0.5579, 0.4421, 0.25], ["O", "16g", 0.0002, 0.1909, 0.8757], ["O", "16g", 0.0178, 0.6648, 0.4253]], "relaxed_in": "r²SCAN+U (U = 1 eV on Cr)", "before_relaxation": {"source": "a calculated one from the Materials Project", "space_group": "P4/ncc", "origin_choice": 2, "cell": {"a": 7.344, "c": 14.921}, "sites": [["Mg", "4b", 0.75, 0.25, 0], ["Cr", "4c", 0.25, 0.25, 0.0706], ["Si", "16g", 0.0083, 0.5882, 0.1448], ["O", "8f", 0.5537, 0.4463, 0.25], ["O", "16g", 0.0016, 0.1926, 0.875], ["O", "16g", 0.0188, 0.6628, 0.4244]]}}, "notes_on_the_results": {"notes": ["The lowest orders that were compared lie within 1 meV per magnetic atom of each other, so in this method the crystal would order only below about 10 K, if at all, unless other pairs of spins couple more strongly.", "Through its 8 O, Mg shares edges with 4 Si, and corners with 4 Cr and 4 Si. Through its 4 O, Cr shares corners with 4 Mg and 4 Si. Through its 4 O, Si shares an edge with 1 Mg, and corners with 1 Mg, 1 Cr and 3 Si (Si–O–Si 150 to 174°).", "No other structure of this formula was found to lie lower.", "The lowest calculated mixture of competing phases rests on the fitted energy of Cr, with which that metal's compounds are usually off by 0.1 eV for each of its atoms, and seldom by over 0.3. Alloys and other metal-rich compounds of Cr are left out in r²SCAN+U, and one of them might lower the mixture.", "The magnetic order is undecided, since the lowest states are too close to rank with confidence.", "The gap depends on the order: in r²SCAN+U and on the same k-points, another state, with a net moment of 2.0 μB per formula unit, has a gap that is 0.12 eV narrower.", "Occupations of the d shells' natural orbitals, out of 1 for each spin, with U = 1 eV on Cr: Cr, majority 0.99 × 3, 0.92, 0.24 and minority 0.17, 0.06, 0.04 × 3.", "The electrons with a U may settle in several states, and this is the lowest that a search found in this cell.", "The band gap is direct, at Γ. The valence bands are as high at X, to within 0.01 eV."]}, "run_times": {"relaxation_and_ground_state": ["The learned potential PET-OMat, first guess at the structure, which DFT may not use (64 atoms): 16 s on 4 vCPUs (AMD EPYC).", "r²SCAN+U single point, 2 runs (64 atoms, spin-polarised): 16 s (16 k-points) and 17 s (18 k-points, light settings) on 16 vCPUs.", "r²SCAN+U single point, 6 runs (64 atoms, spin-polarised): from 29 s (8 k-points, light settings) to 2.1 min (75 k-points) on 4 vCPUs, summing to 7.7 min.", "r²SCAN+U single point (128 atoms, 9 k-points, spin-polarised, light settings): 4 s on one H100 GPU.", "r²SCAN+U search for the lowest filling of the orbitals, 2 runs (64 atoms, 4 k-points, spin-polarised, light settings): 27 to 96 s each on 4 vCPUs.", "r²SCAN+U relaxation (64 atoms, 16 k-points, spin-polarised, 6 steps): 1.9 min on 4 vCPUs (Intel Xeon 6975P-C).", "r²SCAN+U single point, 12 runs (spin-polarised, light settings): from 14 s (64 atoms, 16 k-points) to 87 s (128 atoms, 8 k-points) on 16 vCPUs, summing to 5.9 min.", "r²SCAN+U single point with band energies (64 atoms, 75 k-points, bands at 16 k-points, spin-polarised): 2.3 min on 16 vCPUs (AMD EPYC).", "r²SCAN+U single point with band energies (64 atoms, 75 k-points, bands at 7 k-points, spin-polarised): 3.1 min on 4 vCPUs (Intel Xeon 6975P-C).", "Together these used 3.3 vCPU-hours and 4 s of an H100."]}}